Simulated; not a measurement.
{"material": "amorphous Si₀.₆Ca₀.₄O₁.₁₆N₀.₂₉ on SiGe", "family": "amorphous insulators on silicon, germanium and other cubic channels", "design": {"channel": "SiGe", "host": "Si", "guest": "Ca", "share": 0.4, "nitrogen": 0.2}, "what": "band alignment of amorphous Si₀.₆Ca₀.₄O₁.₁₆N₀.₂₉ and SiGe(001), as the mean of 10 stacks", "method": "A stack is periodic, with two abrupt interfaces on SiGe(001), and has no native oxide, interlayer, hydrogen or fixed charge. The insulator has just enough extra anions to take the electrons of the faces' cut bonds. The channel is an unstrained, ordered cell of eight atoms, and not a random alloy. The insulator was melted and quenched between the faces by the learned potential PET-MAD, with every mass set to 25 u, under restraints that keep the channel whole, its back bonds free of anions, the anions apart and the film unpolarised. Then r²SCAN relaxed it for up to about eight steps at one k-point, with the channel's inner planes held, and lined up the two sides by the potentials at their atoms. The insulator's edges are medians over 6 cells of the glass alone, which PET-MAD quenched and r²SCAN relaxed. They are from PBE0 with 1/ε∞ of exact exchange, in one snapshot of PET-MAD's zero-point and 300 K vibrations. The channel's edges are HSE06's at r²SCAN's lattice, with the valence edge raised as spin–orbit coupling raises r²SCAN's. The code is our DFT code, but for the channel's lattice and spin–orbit shift and the glass's ε∞, which are VASP's. The optical permittivity is from r²SCAN in VASP.", "check_against_measurements": {"summary": "This method failed its check, against internal photoemission from one group on 12 channels and photoemission from seven groups on silicon. Between channels, a change in the insulator's conduction edge over the channel's valence edge was 0.68 eV off (root mean square), where 0.5 was allowed and predicting no change gives 0.70. A change of insulator was 0.69 eV off for electrons, against 0.64, and 0.87 for holes, against 0.92. Without silica, both were about twice as far off as predicting no change. Against internal photoemission, the conduction edges of insulators other than silica lay 0.5 eV too low on silicon, on average, and 0.5 eV too high on germanium. Barriers for holes were 0.7 eV too high on average, and Al₂O₃'s and HfO₂'s on silicon 0.9 to 2.3 eV too high. Nine of the alloy channels weren't compared, SiGe among them. The channel's gap, which the barrier for electrons subtracts, is unchecked, as are the density, the permittivity and the bonds.", "properties": {}}, "caveats": ["The potential feels no long-range field, and it sets where the ions near the interface end up, and so the interface's dipole. Melting eight pairs again in r²SCAN moved their mean barriers by up to 0.7 eV, and the standard errors leave that out.", "A stack has a gap if r²SCAN gives it over 0.3 eV at its one k-point. The others are averaged in, and the mean is unsound if they are the majority.", "By our own rule, a cell is partly crystallised if its cations' strongest Bragg peak is over half a perfect crystal's. Glassy ones have 0.15 to 0.4 of it, and some lie between.", "The hybrid's gaps of these glasses can miss those of real films by about 2 eV either way. Silica's is 9.9 eV against a measured 8.9 (Afanas'ev and Stesmans, 2000)."], "percent_of_stacks_with_a_gap": 30.0, "channel_gap_ev": 0.881, "values": {"electron_barrier_ev": null, "hole_barrier_ev": null, "insulator_gap_ev": 6.384, "density_g_cm3": 2.598, "optical_permittivity": 2.709}, "standard_errors_of_sampling": {"electron_barrier_ev": 0.263, "hole_barrier_ev": 0.278, "insulator_gap_ev": 0.154, "density_g_cm3": 0.051, "optical_permittivity": 0.04}, "standard_deviation_between_stacks_ev": 0.795, "with_the_glass_edges_from": {"r2scan": {"electron_barrier_ev": null, "hole_barrier_ev": null}, "hse06": {"electron_barrier_ev": null, "hole_barrier_ev": null}, "dielectric_dependent_pbe0_at_rest": {"electron_barrier_ev": null, "hole_barrier_ev": null}}, "partly_crystallised_but_counted_with_the_rest": {"stacks": "0 of 10", "cells_of_the_glass": "0 of 6"}, "definitions": "The barrier for holes is the channel's valence edge less the insulator's, and that for electrons is the insulator's conduction edge less the channel's. By our own rule, the glass's valence edge passes over one filled level for every 20 anions, which in oxides usually puts it 0.2 to 0.7 eV under the highest, and with nitrogen can put it further. Its conduction edge passes over up to as many empty levels that are spread over fewer than ten atoms.", "notes_on_the_results": {"why_null": "Most of this design's stacks have no gap, so charge can cross their interfaces and pin the line-up. The mean barriers are left null, as are those of each stack with no gap."}, "run_times": ["r²SCAN and HSE06 on the channel's crystal in our DFT code (8 atoms): 40 s on 16 vCPUs (AMD EPYC).", "melt, quench and vibrations of the glass with PET-MAD, 6 runs (118 atoms): 1,782 to 1,885 s each on 4 vCPUs (AMD EPYC).", "r²SCAN relaxation of the glass in our DFT code, 6 runs (118 atoms): 143 to 249 s each on 16 vCPUs (AMD EPYC, Intel Xeon).", "levels of the glass in our DFT code, once with HSE06 and twice with dielectric-dependent PBE0, 6 runs (118 atoms): 214 to 504 s each on 16 vCPUs (AMD EPYC, Intel Xeon).", "melt and quench of the insulator on the channel with PET-MAD, 10 runs (238 atoms): 566 to 3,839 s each on 16 vCPUs (AMD EPYC, Intel Xeon).", "r²SCAN relaxation of the stack in our DFT code, 10 runs (238 atoms): 177 to 350 s each on 16 vCPUs (AMD EPYC, Intel Xeon)."]}